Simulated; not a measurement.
{"formula": "Li3Y3NpTe8", "space_group": "R-3m", "property": "effective masses", "method": {"name": "r²SCAN+rVV10 without spin–orbit coupling or phonons, as the bare bands' conductivity masses, averaged over each edge's carriers at 300 K", "program": "The DFT code and BoltzTraP2 26.3.1", "known_error": "We have no test on magnets or on bands as narrow as its electrons', whose masses depend strongly on the functional, and whose real carriers often hop as small polarons."}, "notes": ["A carrier's mass is the harmonic mean over directions.", "The distance to the next band is the least at one k-point, among the states within 0.1 eV of the edge.", "The masses are averaged over magnetic domains.", "The moments are held in their order, which a real crystal may have lost at 300 K. Another order, even of nearly the same energy, can halve or double a heavy mass.", "In reality an actinide's 5f bands are much changed by spin–orbit coupling and by correlation, which are left out, so the figures for any edge that is made of them are only a rough guide.", "The remaining notes are on the crystal's structure and ground state.", "A partly filled 5f shell has several states in r²SCAN, and a calculation can end in one that is up to 0.1 eV per atom above the lowest, with another gap and another ranking of the magnetic orders.", "The ground state's moments on neptunium are the spins alone, without the orbital moments that spin–orbit coupling brings. The real moments on neptunium, and their order, may be quite different, or they may vanish.", "With moments on an open 5f shell, the gap in r²SCAN+rVV10 was typically one to two thirds of HSE06's in our tests, both without spin–orbit coupling, which may narrow them.", "With spin–orbit coupling a gap in r²SCAN+rVV10 is usually too narrow, so it needn't be nearer the real one than the gap without.", "r²SCAN+rVV10 can choose the wrong magnetic order, or give one to a crystal that really has none."], "caution": "The crystal's structure or ground state is in some doubt; see the notes after the results.", "values": {"electron_mass_mₑ": 4.3, "electron_masses_by_direction_mₑ": {"in the ab plane": 3.1, "along c": 26}, "electron_density_of_states_mass_mₑ": 5.8, "effective_density_of_conduction_states_at_300_K_per_cm3": 3.5e+20, "distance_to_the_next_conduction_band_of_its_spin_eV": 0.0, "hole_mass_mₑ": 0.91, "hole_masses_by_direction_mₑ": {"in the ab plane": 1.5, "along c": 0.5}, "hole_density_of_states_mass_mₑ": 2.1, "effective_density_of_valence_states_at_300_K_per_cm3": 7.8e+19, "distance_to_the_next_valence_band_of_its_spin_eV": 0.0}, "structure": {"cell": {"a": 8.667, "c": 20.987}, "sites": [["Li", "9d", 0.5, 0, 0.5], ["Y", "9e", 0.5, 0, 0], ["Np", "3a", 0, 0, 0], ["Te", "6c", 0, 0, 0.2481], ["Te", "18h", 0.1662, 0.8338, 0.0846]], "relaxed_in": "r²SCAN+rVV10", "starting_structure": "a calculated one from the Alexandria database"}, "ground_state": {"method": "r²SCAN+rVV10", "program": "dft", "energy_above_hull_meV_per_atom": 39, "magnetic_order": "antiferromagnetic", "kind_of_order_is_decided_in_this_method": false}, "notes_on_the_results": {"notes": ["The magnetic cell is twice as large as the crystal's primitive cell. That folds the bands, so the next band can be the same one, brought from another wavevector.", "The remaining notes are on the crystal's structure and ground state.", "The magnetic order is undecided, since the states that were compared may fill their orbitals differently.", "The ground state's band edges weren't searched for again with spin–orbit coupling, so its gap with that may be too wide."]}, "run_times": {"this_property": ["r²SCAN+rVV10 single point with band energies, 6 runs (30 atoms, 64 k-points, spin-polarised): from 4.0 min (bands at 24 k-points) to 20 min (bands at 320 k-points) on 16 vCPUs (Intel Xeon), summing to 71 min.", "BoltzTraP2, band interpolation and Boltzmann transport (30 atoms, 24 bands, 503 irreducible k-points): 29 s on 4 vCPUs (Intel Xeon).", "Together these used 19 vCPU-hours."]}}